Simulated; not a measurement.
{"formula": "NaAl(CN2)2", "space_group": "Pbcn", "property": "electric field gradients and quadrupole couplings", "method": {"name": "r²SCAN", "program": "dft", "known_error": "In our tests on 74 crystals, 83 quadrupole couplings of various elements lay typically 10% from the measured ones, and within 25% four times in five, though small ones can be far off."}, "notes": ["The gradients are for atoms at rest. Vzz is the tensor's principal value of largest size. A coupling is the size of eQVzz/h, for the isotope's tabulated quadrupole moment Q (Stone, IAEA, INDC(NDS)-0833, 2021). A site's number counts its element's sites in the structure's order.", "The remaining notes are on the crystal's structure and ground state.", "The gap in r²SCAN is typically 20 to 30% too narrow, by our tests."], "structure": {"cell": {"a": 9.157, "b": 6.891, "c": 5.513}, "sites": [["Na", "4c", 0, 0.1179, 0.25], ["Al", "4c", 0, 0.6113, 0.25], ["C", "8d", 0.243, 0.3621, 0.0953], ["N", "8d", 0.1138, 0.4084, 0.0622], ["N", "8d", 0.1304, 0.1791, 0.625]], "relaxed_in": "r²SCAN", "starting_structure": "a guess, made by putting other elements into another crystal's structure, and relaxing or resizing it with learned potentials"}, "values": {"sites": {"Na": {"Vzz_1e21_V_per_m2": 1.05, "asymmetry": 0.48, "isotope": "23Na", "quadrupole_coupling_size_MHz": 2.64, "highest_NQR_line_MHz": 1.37}, "Al": {"Vzz_1e21_V_per_m2": 0.32, "asymmetry": 0.47, "Vzz_axis": "along b", "isotope": "27Al", "quadrupole_coupling_size_MHz": 1.13, "highest_NQR_line_MHz": 0.326}, "C": {"Vzz_1e21_V_per_m2": -4.1, "asymmetry": 0.06}, "N1": {"Vzz_1e21_V_per_m2": 3.27, "asymmetry": 0.1, "isotope": "14N", "quadrupole_coupling_size_MHz": 1.61, "highest_NQR_line_MHz": 1.25}, "N2": {"Vzz_1e21_V_per_m2": -1.71, "asymmetry": 0.26, "isotope": "14N", "quadrupole_coupling_size_MHz": 0.846, "highest_NQR_line_MHz": 0.689}}}, "ground_state": {"method": "r²SCAN", "program": "dft", "energy_above_hull_meV_per_atom": 0, "magnetic_order": "none"}, "notes_on_the_results": {"notes": ["By Löwdin's projections, Al's p orbital along the axis of Vzz holds 0.47 electrons, and the two across it 0.44 each on average. These counts move charge from anions to cations, so they compare only between sites with like neighbours, and to about 0.03 electron. In our tests an imbalance of under 0.2 electron followed the gradient poorly."]}, "run_times": {"this_property": ["r²SCAN single point with electric field gradients (32 atoms, 120 k-points): 5 s on 16 vCPUs (AMD EPYC).", "r²SCAN single point (32 atoms, 120 k-points): 17 s on 16 vCPUs (Intel Xeon).", "Together these used 5.9 vCPU-minutes."]}}